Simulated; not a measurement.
{"formula": "C24H18Cl2N4O2", "space_group": "P-1", "property": "Bader charges", "method": {"name": "r²SCAN+rVV10, with Bader's analysis of the density", "program": "our DFT code", "known_error": "In our tests on over 100 crystals, our DFT code's and VASP's mean charges of an element differed by 0.01 e in the median, and by about 0.3 e at most, in perchlorates, where our DFT code's match a calculation with all the electrons."}, "notes": ["Sites are numbered by element in the order of the structure's list, and are given only where an element's atoms differ by 0.05 e or more.", "A Bader charge is not an oxidation state: in a salt it's usually smaller, and in an alloy it also counts how the atoms share the space.", "Our own script averages the atoms' charges, and gives any maximum of the density on a bond between two like atoms of a non-metal or metalloid to those atoms."], "caution": "The crystal's structure or ground state is in some doubt; see the notes after the results.", "structure": {"cell": {"a": 7.479, "b": 7.865, "c": 8.974, "alpha": 80.62, "beta": 78.4, "gamma": 75.11}, "sites": [["C", "2i", 0.0224, 0.0524, 0.1375], ["C", "2i", 0.031, 0.7335, 0.6945], ["C", "2i", 0.0786, 0.8231, 0.9638], ["C", "2i", 0.1042, 0.8711, 0.1038], ["C", "2i", 0.1313, 0.6054, 0.7886], ["C", "2i", 0.1558, 0.6478, 0.9286], ["C", "2i", 0.253, 0.5249, 0.0389], ["C", "2i", 0.2661, 0.5889, 0.1755], ["C", "2i", 0.3343, 0.3464, 0.0187], ["C", "2i", 0.3564, 0.4718, 0.2882], ["C", "2i", 0.422, 0.2344, 0.1313], ["C", "2i", 0.4322, 0.2967, 0.2665], ["H", "2i", 0.0051, 0.7103, 0.5859], ["H", "2i", 0.131, 0.0131, 0.3419], ["H", "2i", 0.1887, 0.4739, 0.7532], ["H", "2i", 0.279, 0.0131, 0.5301], ["H", "2i", 0.3282, 0.2956, 0.9148], ["H", "2i", 0.364, 0.5235, 0.3911], ["H", "2i", 0.3939, 0.8889, 0.4079], ["H", "2i", 0.4843, 0.0959, 0.1172], ["H", "2i", 0.5012, 0.2065, 0.3534], ["O", "2i", 0.2663, 0.9307, 0.4631], ["N", "2i", 0.0444, 0.1015, 0.2669], ["N", "2i", 0.1941, 0.7605, 0.2038], ["Cl", "2i", 0.3109, 0.1722, 0.6819]], "relaxed_in": "r²SCAN+rVV10", "starting_structure": "a measured one from the Crystallography Open Database"}, "values": {"mean_charges_e": {"C": 0.18, "H": 0.27, "O": -1.24, "N": -1.31, "Cl": -0.77}, "charges_of_unlike_sites_e": {"C1": 0.56, "C2": 0.5, "C3": 0.02, "C4": 0.72, "C5": 0.02, "C6": 0.0, "C7": -0.01, "C8": 0.5, "C9": -0.05, "C10": -0.02, "C11": -0.04, "C12": -0.03, "H1": 0.14, "H2": 0.58, "H3": 0.16, "H4": 0.6, "H5": 0.12, "H6": 0.09, "H7": 0.61, "H8": 0.08, "H9": 0.1, "N1": -1.37, "N2": -1.25}, "mean_basin_volumes_Å3": {"C": 9.6, "H": 5.0, "O": 18.3, "N": 14.5, "Cl": 35.8}}, "ground_state": {"method": "r²SCAN+rVV10", "program": "our DFT code", "energy_above_hull_meV_per_atom": 190, "magnetic_order": "none"}, "notes_on_the_results": {"notes": ["The remaining notes are on the crystal's structure and ground state.", "In our tests on crystals of molecules, so narrow a gap in r²SCAN+rVV10 was typically 25 to 40% narrower than HSE06's, which may itself be too narrow."]}, "run_times": {"this_property": ["Our DFT code, r²SCAN+rVV10 single point with Bader charges (50 atoms, 80 k-points): 1.7 min on 16 vCPUs (Intel Xeon)."]}}